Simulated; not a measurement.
{"formula": "CsTlCoCl4", "space_group": "P2_1/m", "property": "Bader charges", "method": {"name": "r²SCAN+U+rVV10 (U = 2.3 eV on Co), with Bader's analysis of the density", "program": "our DFT code", "known_error": "In our tests on over 100 crystals, our DFT code's and VASP's mean charges of an element differed by 0.01 e in the median, and by about 0.3 e at most, in perchlorates, where our DFT code's match a calculation with all the electrons."}, "notes": ["A Bader charge is not an oxidation state: in a salt it's usually smaller, and in an alloy it also counts how the atoms share the space.", "Our own script averages the atoms' charges, and gives any maximum of the density on a bond between two like atoms of a non-metal or metalloid to those atoms.", "The values leave out spin–orbit coupling.", "The remaining notes are on the crystal's structure and ground state.", "In our tests on five chlorides and bromides, the gap in r²SCAN with a U was up to 1.5 eV too narrow.", "r²SCAN+U+rVV10 can choose the wrong magnetic order, or give one to a crystal that really has none."], "structure": {"cell": {"a": 6.4, "b": 7.083, "c": 9.514, "beta": 105.34}, "sites": [["Cs", "2e", 0.256, 0.25, 0.4001], ["Tl", "2e", 0.6645, 0.25, 0.9799], ["Co", "2e", 0.1138, 0.25, 0.7843], ["Cl", "2e", 0.1694, 0.25, 0.0323], ["Cl", "2e", 0.7595, 0.25, 0.6633], ["Cl", "4f", 0.2765, -0.0103, 0.7253]], "relaxed_in": "r²SCAN+U+rVV10 (U = 2.3 eV on Co)", "starting_structure": "a calculated one from the Alexandria database"}, "values": {"mean_charges_e": {"Cs": 0.88, "Tl": 0.75, "Co": 1.19, "Cl": -0.71}, "mean_basin_volumes_Å3": {"Cs": 37.7, "Tl": 30.1, "Co": 12.3, "Cl": 32.0}}, "ground_state": {"method": "r²SCAN+U+rVV10", "program": "our DFT code", "energy_above_hull_meV_per_atom": 13, "magnetic_order": "antiferromagnetic"}, "run_times": {"this_property": ["Our DFT code, r²SCAN+U+rVV10 single point with Bader charges (28 atoms, 48 k-points, spin-polarised): 1.7 min on 16 vCPUs (Intel Xeon)."]}}